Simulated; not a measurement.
{"formula": "Sr3Co2O5Cl2", "space_group": "Imm2", "property": "piezoelectric response", "method": {"name": "r²SCAN+U (U = 2.3 eV on Co), from the Berry phases and stresses of strained cells, the Born charges and the vibrations at Γ, at 0 K, with those charges from Berry phases, and with the electronic permittivity in HSE06, in its magnetic order and averaged over that order's domains", "program": "dft", "known_error": "In our tests of r²SCAN on three crystals like wurtzite, d₃₃ was 2 to 20% from the measured one, and a soft crystal's coefficients, or those whose electrons' and atoms' parts largely cancel, can be much further off; none of those tests was on a magnet."}, "notes": ["Perturbation theory here doesn't take r²SCAN with spin, so the electronic permittivity, on which k² and g rest in part, is HSE06's. In our tests HSE06's electronic permittivity was 5% below the measured one in MnO, and 7 to 25% below PBEsol+U's in four oxides.", "The coefficients are the independent ones of one structural domain, in Voigt's notation, with x along a and y in the plane of a and b. e is for a held strain, and d for a free crystal. Both change sign in the inverted crystal.", "The remaining notes are on the crystal's structure and ground state.", "In our tests on oxides, the gap in r²SCAN with a U missed measured ones by 0.5 eV on average, and was about as often too wide as too narrow.", "r²SCAN+U can choose the wrong magnetic order, or give one to a crystal that really has none.", "With a U, an order of the d orbitals can distort a crystal far more than it really does."], "structure": {"cell": {"a": 4.075, "b": 23.987, "c": 3.76}, "sites": [["Sr", "2a", 0, 0, 0], ["Sr", "4d", 0, 0.1552, 0.0044], ["Co", "4d", 0, 0.4218, 0.0071], ["O", "2b", 0, 0.5, 0.973], ["O", "4d", 0, 0.0847, 0.5039], ["O", "4d", 0, 0.4076, 0.4985], ["Cl", "4d", 0, 0.2961, 0.0031]], "relaxed_in": "r²SCAN+U (U = 2.3 eV on Co)", "starting_structure": "a measured one from the Crystallography Open Database"}, "values": {"largest_longitudinal_e_C_per_m2": 1.06, "largest_longitudinal_d_pC_per_N": 8.5, "largest_shear_d_pC_per_N": 14.1, "size_of_hydrostatic_d_pC_per_N": 2.4, "largest_longitudinal_g_mV_m_per_N": 41.1, "largest_thickness_coupling_k2_percent": 3.7, "largest_shear_thickness_coupling_k2_percent": 3.2, "largest_clamped_film_e31f_C_per_m2": 0.62, "largest_harvesting_figure_GPa": 2.6, "e_C_per_m2": {"e15": 0.29, "e24": -0.28, "e31": 0.64, "e32": -0.09, "e33": 1.06}, "d_pC_per_N": {"d15": 3.8, "d24": -7.3, "d31": 1.6, "d32": -7.7, "d33": 8.5}, "elastic_constants_GPa": {"C11": 163, "C12": 42.4, "C13": 82.3, "C22": 69.1, "C23": 44.1, "C33": 149, "C44": 38.4, "C55": 77.1, "C66": 43.0}}, "ground_state": {"method": "r²SCAN+U", "program": "dft", "energy_above_hull_meV_per_atom": 16, "magnetic_order": "antiferromagnetic"}, "notes_on_the_results": {"notes": ["The longitudinal e is largest in size along c, at +1.06 C/m². Of that, +0.11 comes from the electrons with the atoms held, and +0.95 from the atoms' shifts, to which the vibration at 301 cm⁻¹ (82% O and 16% Co, by kinetic energy) gives +0.57.", "A plate's most nearly longitudinal thickness vibration has a coupling k² of up to 3.7%, with the plate's normal along c. Along it, the static permittivity with the cell held is 22.2, and the stiffness against stretching is 149 GPa. A shear thickness vibration's k² is up to 3.2%, with the normal along (x, y, z) = (0.00, 0.61, 0.79). Its motion is along (x, y, z) = (0.00, 0.90, −0.44), with an e of 0.41 C/m² in size and a stiffness at zero field of 29.6 GPa. The static permittivity along that normal is 19.6.", "In a film that its substrate holds in the plane, the transverse coefficient e₃₁,f, which is the charge on its faces for a stretch in the plane, is up to 0.62 C/m² in size, with the film's normal along (x, y, z) = (0.00, 0.89, 0.45). With that normal, e₃₁,f is +0.62 C/m² for a stretch along (x, y, z) = (0.00, −0.45, 0.89), against +0.35 for one across that. Of the +0.62, +0.10 comes from the electrons with the atoms held, and +0.52 from the atoms' shifts. The harvesting figure e₃₁,f²/ε is up to 2.6 GPa, with the normal along (x, y, z) = (0.00, 0.90, 0.44), where the film's relative permittivity is 16.6.", "In size, the largest longitudinal d is 8.5 pC/N, along c. The largest voltage coefficient g of a plate with electrodes on its faces, which is d over the free crystal's permittivity, both along its normal, is 41.1 mV m/N, along c. The largest shear coefficient of any cut is 14.1 pC/N in size, with the field along (x, y, z) = (0.00, 0.53, 0.85), and the shear in a plane that contains the field. The hydrostatic coefficient, which is the polarisation that an equal pressure on all sides gives, is 2.4 pC/N in size. For a field along the polar axis, in whichever sense gives the larger result, the least of the three principal strain coefficients is −7.7 pC/N.", "For comparison, the crystal was relaxed again and calculated wholly in PBEsol, with a U of 3.32 eV on Co. Its volume there is 2.6% smaller. Its gap on the k-mesh is then 0.97 eV. That gives a largest longitudinal e of 1.50 C/m² and d of 13.4 pC/N. That relaxation, and any run in PBEsol with phonons or Berry phases, count in this record's times, but not in its values.", "The remaining notes are on the crystal's structure and ground state.", "The crystal's relaxation began in space group I4/mmm with 12 atoms in the primitive cell, and didn't keep that symmetry."]}, "run_times": {"this_property": ["r²SCAN+U finite-difference Γ-point phonons with their ground state (24 atoms, 50 k-points, spin-polarised): 29 min on 16 vCPUs (AMD EPYC).", "r²SCAN+U single point with Berry-phase polarisation, 86 runs (24 atoms, 108 k-points, spin-polarised): 36 s to 3.8 min each on 16 vCPUs (AMD EPYC), summing to 96 min.", "HSE06 single point (24 atoms, 16 k-points, spin-polarised): 26 min on 16 vCPUs (AMD EPYC).", "HSE06 DFPT permittivity and Born charges with their ground state (24 atoms, 16 k-points, further k-points of its own for the field's response, spin-polarised): 14 min on 32 vCPUs (AMD EPYC).", "PBEsol+U single point, 3 runs (24 atoms, spin-polarised): from 15 s (32 k-points) to 32 s (120 k-points) on 16 vCPUs (AMD EPYC), summing to 62 s.", "PBEsol+U single point, 2 runs (24 atoms, 15 k-points, spin-polarised, light settings): 17 to 18 s each on 4 vCPUs (AMD EPYC).", "PBEsol+U search for the lowest filling of the orbitals, 2 runs (24 atoms, 9 k-points, spin-polarised, light settings): 13 to 59 s each on 4 vCPUs (AMD EPYC).", "PBEsol+U relaxation, 2 runs (24 atoms, spin-polarised): 35 s (100 k-points, 2 steps) and 43 s (60 k-points, 9 steps) on 16 vCPUs (AMD EPYC).", "PBEsol+U single point with band energies, 4 runs (24 atoms, 100 k-points, spin-polarised): from 31 s (bands at 17 k-points) to 81 s (bands at 141 k-points) on 16 vCPUs (AMD EPYC), summing to 3.9 min.", "PBEsol+U DFPT Γ-point phonons, permittivity and Born charges with their ground state (24 atoms, 72 k-points, 320-point k-mesh for the field's response in a reduced basis, spin-polarised): 2.3 h on 32 vCPUs (AMD EPYC).", "PBEsol+U single point with Berry-phase polarisation, 9 runs (24 atoms, 6×6×6 k-mesh, spin-polarised): 31 to 71 s each on 16 vCPUs (AMD EPYC), summing to 7.5 min.", "Together these used 124 vCPU-hours."]}}